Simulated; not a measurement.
{"formula": "Cs4Cd3F10", "space_group": "I4/mmm", "property": "refractive index and optical absorption", "method": {"name": "r²SCAN by independent particles, moved to HSE06's gap, without excitons, local fields, phonons or spin–orbit coupling", "program": "dft", "known_error": "In our tests on 54 crystals with direct gaps over 1.2 eV, it missed the refractive index measured below the gap by 3% on average, while Abbe numbers were about a quarter too high, and absorption near the edge was often only half the measured."}, "notes": ["The onsets rest on HSE06's gap, which is too narrow in such halides, and leave out excitons, which lower a real edge and so take back part of that error. In our tests on five, that gap lay from 1.5 eV under the measured edge of absorption to 0.3 above it.", "The remaining notes are on the crystal's structure and ground state.", "The gap of a halide in r²SCAN is typically 25 to 35% too narrow, by our tests."], "values": {"refractive_index_at_long_wavelengths": 1.55, "electronic_permittivity": 2.41, "refractive_index_at_589_nm": 1.56, "birefringence_at_long_wavelengths": 0.002, "birefringence_at_589_nm": 0.002, "abbe_number": 74, "onset_of_direct_absorption_at_1_per_μm_eV": 6.85, "onset_above_band_gap_eV": 1.21, "onset_of_direct_absorption_at_10_per_μm_eV": 7.55, "direct_absorption_at_589_nm_per_μm": 0, "efficiency_of_an_ideal_solar_cell_0.5_μm_thick_by_direct_absorption_percent": 0.0}, "structure": {"cell": {"a": 4.48, "c": 32.597}, "sites": [["Cs", "4e", 0, 0, 0.2967], ["Cs", "4e", 0, 0, 0.4317], ["Cd", "2a", 0, 0, 0], ["Cd", "4e", 0, 0, 0.1375], ["F", "4c", 0, 0.5, 0], ["F", "4e", 0, 0, 0.0686], ["F", "4e", 0, 0, 0.2052], ["F", "8g", 0, 0.5, 0.137]], "relaxed_in": "r²SCAN", "starting_structure": "a calculated one from the Alexandria database"}, "ground_state": {"method": "r²SCAN", "program": "dft", "energy_above_hull_meV_per_atom": 0, "magnetic_order": "none"}, "notes_on_the_results": {"notes": ["Every transition is moved up by 1.35 eV, which makes the least direct gap 6.58 eV, as in HSE06. The band gap in HSE06 is 5.64 eV, and without phonons nothing is absorbed between the two.", "The transition across r²SCAN's least direct gap, at Γ, is forbidden or nearly so: its Kane energy 2|p|²/m is under 0.01 eV. The first transition at that point whose mean Kane energy is 1 eV or more lies 0.26 eV higher.", "The polarisations' onsets lie close together: their spread, from where one reaches 1 per μm to where all do, is 0.07 eV.", "Up to 14 eV, the mean ε₂, smoothed by 0.1 eV, has peaks of 1.5 at 8.6 eV, 1.3 at 10.1 eV, 1.3 at 10.7 eV and 2.0 at 11.7 eV."]}, "run_times": {"this_property": ["HSE06 single point with band energies (17 atoms, 25 k-points, bands at 6 k-points): 15 s on 16 vCPUs (AMD EPYC).", "r²SCAN single point with independent-particle optics (17 atoms, 49 k-points, 147 bands, k·p interpolation between the k-points): 54 s on 4 vCPUs (AMD EPYC).", "r²SCAN single point with independent-particle optics (17 atoms, 49 k-points, 1 k-point for the optics, 38 empty bands): 17 s on 4 vCPUs (AMD EPYC).", "Together these used 8.7 vCPU-minutes."]}}